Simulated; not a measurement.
{"formula": "MgHf2O5", "space_group": "Cmcm", "property": "point defect", "of": {"defect": "Li on Mg's site"}, "method": {"name": "DD-RSH-CAM supercell at one k-point, with the atoms held where r²SCAN left them after a search in PBEsol, and corrected for its size", "program": "VASP 6.6.1, with our DFT code for the band gap and the permittivities, and pydefect 0.10.1 for the correction", "known_error": "Four deep acceptors' levels were 0.4 to 1.2 eV deeper than measured."}, "notes": ["Charges from +3 to −1 were calculated, in a supercell of 80 atoms whose images lie 10.3 Å apart. There, at one mean-value k-point, away from Γ, VASP relaxed 14 defect structures with PBEsol, and then, with r²SCAN, the best at each charge that the defect held. A relaxation stops, often at its first step in the second functional, once it is predicted to gain under 4 meV more in the first or 8 meV in the second, and that gain is counted. One that runs out of steps may have up to 50 meV left. The size correction (after Kumagai and Oba) uses a static permittivity of 11.0 to 13.0 by axis.", "Only the nearest neighbours are listed, so longer bonds may be left out.", "The remaining notes are on the crystal's structure and ground state.", "The gap in r²SCAN is typically 20 to 30% too narrow, by our tests."], "caution": "Some of these results are doubtful; see the notes after them.", "structure": {"cell": {"a": 3.953, "b": 10.297, "c": 10.407}, "sites": [["Mg", "4c", 0, 0.1854, 0.25], ["Hf", "8f", 0, 0.1369, 0.5684], ["O", "4c", 0, 0.7717, 0.25], ["O", "8f", 0, 0.0491, 0.1136], ["O", "8f", 0, 0.3063, 0.0672]], "relaxed_in": "r²SCAN", "starting_structure": "a guess, made by putting other elements into another crystal's structure, and relaxing or resizing it with learned potentials"}, "values": {"host_band_gap_eV": 8.06, "stable_charges": null, "transition_levels": [{"charges": "+2/-1", "above_valence_band_eV": null, "below_conduction_band_eV": null}]}, "ground_state": {"method": "r²SCAN", "program": "our DFT code", "energy_above_hull_meV_per_atom": 42, "magnetic_order": "none"}, "notes_on_the_results": {"notes": ["VASP then ran DD-RSH-CAM on five of the defect's structures and on the perfect cell, with the atoms held. Those are the states that were stable in r²SCAN or might become so, and the hybrid hasn't tested any other charge. The valence-band top is the perfect cell's highest level, moved by r²SCAN's step from its k-point to the true top, and the gap of 8.1 eV is DD-RSH-CAM's by our DFT code. These values leave out spin–orbit coupling, which hardly changes the ground state's gap. DD-RSH-CAM's share of exact exchange falls from 100% at short range to 28% at long range, which is the inverse of the crystal's electronic permittivity, and is half way between at 0.3 Å. Where a band edge is made of d levels whose shell isn't full, DD-RSH-CAM's gap can be far too wide: by 1 to 3 eV in the monoxides from MnO to NiO (Liu et al., 2020, J. Phys.: Condens. Matter 32, 015502). In our tests it is 0.7 eV too wide in TiO₂, whose shell is empty, and in LiCoO₂, whose cobalt has no moment, it is 6.5 eV where HSE06 gives 4.2.", "The study in r²SCAN has these doubts. The closed shell at a charge of +1 came out unstable beside a stable open one, from whose structure it wasn't started. So a lower form or spin of it may have been missed, and its energy and levels aren't settled. By this method a hole also traps itself in the perfect crystal, by 0.79 eV, so no more than the rest of its depth binds it to the defect. The hybrid ran only on its structures, so a level beside a charge of +1 isn't settled here either.", "As the Fermi level rises through the gap, the defect's charge seems to go from +2 to −1. (+2/−1) isn't settled, and came out 2.32 eV above the valence-band top and 5.74 eV below the conduction-band bottom. It takes more than one electron at once (negative U), and there the charge +1 lies 0.08 eV higher and 0 lies 0.12 eV higher.", "Counting from the valence-band top, the study from r²SCAN's energies, in HSE06's gap of 6.5 eV, has (+2/0) unsettled at 0.75 eV; (0/−1) at 1.47 eV. That puts (0/−1) 4.98 eV below HSE06's conduction-band bottom. That study's energy at a charge of 0 isn't plain r²SCAN's, whose self-interaction tends to spread a carrier. The trapped hole's energy is taken from its orbital, as calculated in the same structure without that carrier. Not all of that study's levels are settled.", "At a charge of −1, it has 4 O at 1.91 to 2.47 Å, where Mg had 6 O at 2.00 to 2.27 Å (of which 2 O are now 2.38 to 2.41 Å away). At a charge of +2, with one unpaired electron and 97% of the atoms' spin on two O, it has 6 O at 2.07 to 2.15 Å, where Mg had 6 O at 2.00 to 2.27 Å, and lies 0.4 Å off the site, and 2 O atoms have moved 0.7 to 0.8 Å off their sites, and two O have formed a bond of 1.37 Å.", "At a charge of +2, DD-RSH-CAM leaves a force of 3.8 eV/Å, net of any in the perfect cell, on an atom, so that state might gain up to some tenths of an eV by relaxing. With self-interaction taken out, the study in r²SCAN traps a hole 1.47 eV from the valence-band top, at a charge of 0. Methods can differ by half an eV or more on such a carrier, even on one structure."]}, "run_times": {"this_property": ["Our DFT code, r²SCAN DFPT permittivity and Born charges with their ground state (16 atoms, 48 k-points, further k-points of its own for the field's response): 12 s on 16 vCPUs (AMD EPYC).", "Our DFT code, RPA@r²SCAN dielectric matrix at one q-point with its ground state (16 atoms, 3 k-points, 884 empty bands, 150 eV screening cutoff): 17 s on 16 vCPUs (AMD EPYC).", "Our DFT code, DD-RSH-CAM single point (16 atoms, 24 k-points): 47 s on 16 vCPUs (AMD EPYC).", "Our DFT code, DD-RSH-CAM's screened stand-in single point with band energies (16 atoms, 24 k-points, bands at 2 k-points): 59 s on 16 vCPUs (AMD EPYC).", "Our DFT code, r²SCAN single point (16 atoms, 48 k-points): 11 s on 4 vCPUs (AMD EPYC).", "Our DFT code, HSE06 single point with band energies (16 atoms, 24 k-points, bands at 2 k-points): 48 s on 16 vCPUs (AMD EPYC).", "Our DFT code, r²SCAN single point with band energies (16 atoms, 96 k-points, bands at 4 k-points): 11 s on 4 vCPUs (AMD EPYC).", "Our DFT code, r²SCAN DFPT Γ-point phonons, permittivity and Born charges with their ground state (16 atoms, 48 k-points, further k-points of its own for the field's response): 34 s on 16 vCPUs (AMD EPYC).", "pydefect, finite-size charge corrections, 25 runs: 2 to 4 s each on 4 vCPUs (AMD EPYC), summing to 68 s.", "Its runs, timed or not, include those on the perfect crystal, and the semilocal search for the defect's structures."]}}